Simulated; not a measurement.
{"formula": "BaIrGe3", "space_group": "I4mm", "property": "electron–phonon coupling and superconductivity", "method": {"name": "Harmonic phonons and their coupling to the electrons by linear response in r²SCAN, without spin–orbit coupling, and then the isotropic Eliashberg equations, with an assumed μ* of 0.13, the conventional value (arXiv:cond-mat/9604124), which we take at the phonons' root mean square energy", "program": "dft", "known_error": "In our tests on 39 superconductors it gave 0.3 to 5.5 times the measured transition temperature, and typically 1.3 times, on 20 its λ was typically 1.5 times the value inferred from experiment, and a few metals that hardly superconduct, or don't, got transitions of up to 12 K."}, "notes": ["The mesh of phonons stands for a supercell 13 Å wide. The electrons' smearing of 0.4 eV, with which the phonons were calculated, can hide a weak charge-density wave. For the sums over the Fermi surface, the phonons and their coupling were interpolated onto a much denser mesh.", "Spin–orbit coupling is left out, which may matter with Ir.", "A transition temperature of zero means that none was found down to 0.1 K.", "Our own script gets the gap at 0 K, which is Δ and not 2Δ, from the isotropic transition by Mitrović's fit, the coherence length from that gap, and the penetration depth from λ and the plasma energy, as means over directions for a crystal without defects."], "caution": "Some of these results are doubtful; see the notes after them.", "structure": {"cell": {"a": 4.565, "c": 10.23}, "sites": [["Ba", "2a", 0, 0, 0], ["Ir", "2a", 0, 0, 0.3482], ["Ge", "2a", 0, 0, 0.5883], ["Ge", "4b", 0, 0.5, 0.2473]], "relaxed_in": "r²SCAN", "starting_structure": "a calculated one from the Materials Project"}, "values": {"electron_phonon_coupling_lambda": 0.39, "lambda_by_the_element_that_moves": {"Ba": 0.09, "Ir": 0.08, "Ge": 0.22}, "three_lowest_branches_share_of_lambda_percent": 28, "most_strongly_coupled_share_of_the_zone_that_gives_half_of_lambda_percent": 45, "superconducting_temperature_K": 0.23, "superconducting_temperature_at_other_mu_star_K": {"0.10": 0.56, "0.16": 0}, "superconducting_temperature_anisotropic_K": 0.24, "superconducting_temperature_by_mcmillans_formula_K": 0.26, "superconducting_temperature_by_allen_and_dynes_formula_K": 0.26, "superconducting_gap_meV": 0.035, "london_penetration_depth_nm": 60, "coherence_length_nm": 2700, "sommerfeld_coefficient_with_phonon_enhancement_mJ_per_K2_per_mol_of_formula_units": 5.4, "states_of_both_spins_at_fermi_level_per_eV_per_atom": 0.33, "plasma_energy_eV": 3.9, "root_mean_square_fermi_speed_1e6_m_per_s": 0.62, "coupling_weighted_logarithmic_mean_phonon_energy_meV": 14, "coupling_weighted_root_mean_square_phonon_energy_meV": 16, "lambda_times_mean_square_phonon_energy_meV2": 99, "phonon_energy_below_which_half_of_lambda_lies_meV": 14, "highest_phonon_energy_meV": 28}, "ground_state": {"method": "r²SCAN", "program": "dft", "energy_above_hull_meV_per_atom": 0, "magnetic_order": "none"}, "notes_on_the_results": {"notes": ["The anisotropic transition temperature is from equations that let the gap vary over the Fermi surface, and follow the density of states away from the Fermi level. At a quarter of that temperature, the middle 90% of the states at the Fermi level have gaps of 0.030 to 0.043 meV, a spread of 36% of their mean. With a transition under 1 K, that spread is unsure, and isn't among the values.", "With an eighth of the points on the mesh for the Fermi surface, λ comes out 3% lower, and the transition within 0.1 K. The full mesh's density of states is within 3% of the converged one. The phonons' own mesh wasn't refined. At q = (0.5, 0, 0.5) in the reciprocal axes of the cell that is given, where a distortion would double the primitive cell, the phonons are merely interpolated, so an instability there could be missed."]}, "run_times": {"this_property": ["r²SCAN single point, 2 runs (5 atoms): 3 s (75 k-points) and 10 s (864 k-points) on 4 vCPUs (AMD EPYC).", "r²SCAN relaxation (5 atoms, 400 k-points, 2 steps): 6 s on 4 vCPUs (AMD EPYC 9R45).", "r²SCAN DFPT electron–phonon coupling with its ground state, Boltzmann resistivity and Eliashberg equations (5 atoms, 432 k-points, 16-point q-mesh, 8,192-point fine k- and q-mesh): 22 min on 60 vCPUs (AMD EPYC).", "Together these used 22 vCPU-hours."]}}